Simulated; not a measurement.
{"formula": "La3Zn", "space_group": "P4/mmm", "property": "optical response and colour of a metal", "method": {"name": "r²SCAN", "program": "dft", "known_error": "In our tests on 21 metals, its reflectance near 633 nm missed the measured one by 4 percentage points in the median, but by 19 to 28 in copper, TiN and AuAl₂, and in an earlier test by 38 in VN."}, "notes": ["The spectrum is that of independent particles, without local fields or spin–orbit coupling. The free electrons' damping isn't calculated, but taken as 0.1 eV. The transitions between bands are smeared by 0.1 eV, and their lifetimes, which would smooth peaks and dips, are left out.", "A reflectance is a flat surface's at normal incidence, and the colour is that of its mirror reflection in daylight. They and ε are means over polarisations. The film is free-standing and has that mean ε, and the sunlight is AM1.5G. The sphere is far smaller than the wavelength, and a value for a range is a mean over photon energy. The dip is the lowest clear local minimum from 390 to 750 nm, and its place is only rough.", "These are the figures of the magnetic order that is given, and can change much with that order. The plasma energy and colour can be far off if the moments are false. r²SCAN misplaces the f levels of La, so the transitions from or to them are unreliable.", "The lowest plasmon is taken as the first energy at which ε₁ rises through zero with an ε₂ under 2, or under 5 if that zero is sharp. The strongest peak of energy loss can lie far higher. Over 8 eV ε₁ often grazes zero, so the plasmon can be many eV wide, and another zero could have counted. Its energy hasn't been tested against measurement."], "caution": "The crystal's structure or ground state is in some doubt; see the notes after the results.", "values": {"unscreened_plasma_energy_of_free_electrons_eV": 3.44, "least_unscreened_plasma_energy_over_polarisations_eV": 1.71, "polarisation_of_plasmon_and_onset": "across c", "lowest_plasmon_eV": 10.87, "interband_onset_eV": null, "reflectance_percent": {"450 nm": 67, "550 nm": 63, "633 nm": 62, "650 nm": 62}, "permittivity_at_633_nm": {"ε1": -6.4, "ε2": 23}, "dip_in_reflectance": {"wavelength_nm": 600, "reflectance_percent": 61}, "interband_ε2": {"0.5 eV": 55, "0.75 eV": 53, "1 eV": 39, "1.25 eV": 38, "1.5 eV": 29, "2 eV": 22, "3 eV": 8.7, "5 eV": 3.8}, "plasmonic_quality_−ε1/ε2_at_633_nm": 0.28, "colour_CIELAB": {"L*": 84, "a*": -1, "b*": -3, "C*": 3}, "sunlight_absorbed_by_an_opaque_piece_percent": 35, "daylight_through_a_10_nm_film_percent": 20, "width_of_hyperbolic_range_eV": 0.0, "absorption_of_a_small_sphere_in_water_um2_per_um3": {"400 to 700 nm": 16, "700 to 1350 nm": 4.4}, "mean_interband_ε2_from_800_to_2500_nm": 42}, "structure": {"cell": {"a": 3.834, "c": 8.823}, "sites": [["La", "1a", 0, 0, 0], ["La", "2h", 0.5, 0.5, 0.2994], ["Zn", "1b", 0, 0, 0.5]], "relaxed_in": "r²SCAN", "starting_structure": "a calculated one from the Alexandria database"}, "ground_state": {"method": "r²SCAN", "program": "dft", "energy_above_hull_meV_per_atom": 0, "magnetic_order": "antiferromagnetic"}, "notes_on_the_results": {"notes": ["The free electrons' plasma energy is 3.44 eV (4.0 across c and 1.7 along c). The plasmon is given for light polarised across c, where the crystal conducts best. That polarisation's ε₁ first rises through zero at 1.02 eV, but with an ε₂ of 37 that is too damped to count as a plasmon. The lowest zero that is sharp, or has little loss, is the plasmon at 10.87 eV.", "For light polarised across c, the ε₂ of the transitions between bands is already over 1 at 0.3 eV, the lowest energy that is looked at, so no onset is given. A clear window, in which it stays under 1 just above the plasmon, is looked for only where the plasmon lies under 5 eV.", "The absorption of a small sphere of it in water has no strong, clear peak between 0.5 and 5 eV, but rises to 134 μm² per μm³ by 5 eV. The sphere's plasmon needs ε₁ near −3.5 and a small ε₂.", "From 0.3 eV, the lowest energy that is looked at, to 0.85 eV, ε₁ is negative for one polarisation and positive for another, and that is the widest of several such stretches. But to count as hyperbolic it has to be larger in size than ε₂ in both, and no such range is 0.05 eV wide. Within that stretch it comes nearest at 0.44 eV, where ε is −51 + 79i across c and 36 + 56i along c.", "The remaining notes are on the crystal's structure and ground state.", "DFT often gives a metal weak moments that the real one lacks, so this one's may not be real."]}, "run_times": {"this_property": ["r²SCAN single point with independent-particle optics (8 atoms, 324 k-points, 162-point k-mesh for the optics, 189 bands, k·p interpolation between the k-points, spin-polarised): 3.7 min on 4 vCPUs (AMD EPYC)."]}}